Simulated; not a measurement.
{"formula": "SrSnSb", "space_group": "P4/nmm", "property": "orbital make-up of the electronic states", "method": {"name": "r²SCAN+rVV10, with Löwdin's projections of the states", "program": "our DFT code", "known_error": "In our tests on 61 crystals, our DFT code and VASP agreed within 0.05 eV on a centre and 1 point on a share nine times in ten, but another choice of orbitals often changes a share by 10 to 60% of itself, and typically moves a centre by 0.1 eV, or by 0.3 for an early metal's d and 0.7 for a metal's p."}, "notes": ["Our DFT code projects the states on free atoms' orbitals, made orthogonal by Löwdin's method, and our own script averages over energy, so counts and shares are approximate.", "A shell's centre is the mean energy of the middle 80% of its filled states, over all its element's atoms, and its marks are the means around their 10% and 90% points. Its count includes its share of the bonds, so a formally empty shell has one too.", "Energies are from the Fermi level, and states are counted down to −17 eV. A shell may have gaps between its marks, so its centre is a mean and needn't be a level. Weight in a distant band can pull a mark far out, and the centre too.", "Densities of states are of both spins, and are converged to about 5%, except beside narrow peaks and in dips. Those at the Fermi level are averaged over about 0.1 eV, so beside a steep edge they take in its tail.", "The rest of the states lies in shells that aren't named, such as most elements' outer s, or in no orbital, as between the atoms. Most metals' empty p shells aren't projected on, so their neighbours' counts and shares take in part of that weight.", "The empty d shell of Sr is projected on for the shares, and not for the counts.", "The d shell of Sr is wide enough to take in part of the neighbours' states, so its weight at the Fermi level can be too high.", "These states are calculated without spin–orbit coupling, which would split Sb 5p and Sn 5p."], "values": {"filled_shells": {"Sn 5s": {"electrons_per_atom": 1.6, "centre_eV": -7.05, "lower_mark_eV": -9.6, "upper_mark_eV": -3.3}, "Sn 5p": {"electrons_per_atom": 2.5, "centre_eV": null, "lower_mark_eV": null, "upper_mark_eV": -0.8}, "Sb 5s": {"electrons_per_atom": 1.7, "centre_eV": -8.8, "lower_mark_eV": -9.7, "upper_mark_eV": -5.9}, "Sb 5p": {"electrons_per_atom": 4.3, "centre_eV": -1.75, "lower_mark_eV": -3.6, "upper_mark_eV": -0.6}}, "states_at_the_fermi_level_per_eV_per_atom": 0.32, "mean_states_per_eV_per_atom_in_ranges_from_the_fermi_level": {"−1.5 to 0 eV": 0.56, "−0.3 to 0 eV": 0.33, "0 to 0.3 eV": 0.34, "0 to 1.5 eV": 0.24}, "shares_at_the_fermi_level_percent": {"Sn 5p": 38, "Sb 5p": 38, "Sr 4d": 15, "Sn 5s": 5, "the rest": 3}, "states_at_the_fermi_level_per_eV_per_atom_of_its_element": {"Sr 4d": 0.15, "Sn 5s": 0.051, "Sn 5p": 0.37, "Sb 5s": 0.004, "Sb 5p": 0.36}}, "structure": {"origin_choice": 2, "cell": {"a": 4.636, "c": 9.524}, "sites": [["Sr", "2c", 0.25, 0.25, 0.1824], ["Sn", "2c", 0.25, 0.25, 0.5411], ["Sb", "2c", 0.25, 0.25, 0.83]], "relaxed_in": "r²SCAN+rVV10", "starting_structure": "a calculated one from the Alexandria database"}, "ground_state": {"method": "r²SCAN+rVV10", "program": "our DFT code", "energy_above_hull_meV_per_atom": 68, "magnetic_order": "none"}, "notes_on_the_results": {"notes": ["Part of Sn 5p lies far down, among the s bands, which pull its lower mark down to −7.4 eV, and can pull its centre too, which comes out at −2.62 eV, so neither is given as a value.", "Within 1.5 eV of the Fermi level the density of states, per eV and atom and averaged over about 0.1 eV, is highest (1.16) at the lower end of that range. Within 1.5 eV of the Fermi level it is lowest (0.14) at +1.35 eV."]}, "run_times": {"this_property": ["Our DFT code, r²SCAN+rVV10 single point with density of states, 2 runs (6 atoms, 256 k-points, 1,372-point k-mesh for the density of states): 14 to 16 s each on 16 vCPUs (AMD EPYC).", "Of these, the runs added for the analysis of the shells (methods run: r²SCAN+rVV10) used 3.7 vCPU-minutes.", "Of these, the runs added for the analysis of the Fermi level (methods run: r²SCAN+rVV10) used 4.3 vCPU-minutes.", "A calculation may also rest on runs that weren't added for it."]}}